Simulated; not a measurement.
{"formula": "La5Sn3", "space_group": "P6_3/mcm", "property": "surface energy and work function", "of": {"face": "(0 0 0 1)", "terminations": ["2 La, with La3Sn3 at 1.73 Å beneath it as cut", "La3Sn3, with 2 La at 1.73 Å beneath it as cut"]}, "method": {"name": "r²SCAN on a slab", "program": "dft", "known_error": "In our r²SCAN tests on four faces of Fe and Ni, work functions were 0.25 to 1.0 eV too low, and Fe's mean surface energy matched measurement; other magnets' are untested."}, "notes": ["The slab was started in the crystal's magnetic order, and no other was tried at the face.", "The surface stress is rough: in our test on one face of a metal, it went from 0.8 to 1.9 N/m with the mesh and the thickness.", "The moments are sizes, for each element's outermost atoms, however deep those lie. Each is within a sphere whose radius is about 0.4 of its atom's shortest bond, so a change in that bond at the face changes the value by that alone.", "The cut breaks 15.0 La–Sn (3.46 to 3.66 Å) and 10.0 La–La (3.47 to 4.00 Å) bonds per nm², for the two new faces together.", "The slab's two sides differ, so its energy and stress are their means, and any pair of numbers is in the order of the terminations.", "The slab is bare and stoichiometric. A learned potential (PET-OMat) chose its cut and starting positions, from which r²SCAN relaxed it, with its middle held. A reconstruction may have been missed, and no other thickness was tried.", "The values leave out spin–orbit coupling.", "The remaining notes are on the crystal's structure and ground state.", "r²SCAN can give a metal moments that are too large, or that the real one lacks, and can choose the wrong order."], "structure": {"cell": {"a": 9.624, "c": 6.936}, "sites": [["La", "4d", "1/3", "2/3", 0], ["La", "6g", 0.2619, 0, 0.25], ["Sn", "6g", 0.6167, 0, 0.25]], "relaxed_in": "r²SCAN", "starting_structure": "a calculated one from the Materials Project", "slab": {"atoms": 32, "thickness_A": 13.9, "surface_cell": {"a": 9.62, "b": 9.62, "gamma": 120.0}}}, "values": {"mean_surface_energy_J_per_m2": 0.76, "work_function_eV": [2.28, 3.39], "mean_tensile_surface_stress_averaged_over_directions_N_per_m": 0.3, "outer_atoms_move_out_from_slab_middle_A": [{"La": -0.15}, {"La": -0.14, "Sn": -0.17}], "moment_within_spheres_of_topmost_atoms_μB": [{"La": 0.44}, {"La": 0.07}], "their_moment_within_spheres_in_the_crystal_μB": [{"La": 0.33}, {"La": 0.21}]}, "ground_state": {"method": "r²SCAN", "program": "dft", "energy_above_hull_meV_per_atom": 0, "magnetic_order": "ferromagnetic"}, "notes_on_the_results": {"notes": ["Another cut of this face gives 0.76 J/m²."]}, "run_times": {"this_property": ["The learned potential PET-OMat, first guess at the structure, which DFT may not use (16 atoms): 11 s on 4 vCPUs (AMD EPYC).", "The learned potential PET-OMat, screening and relaxations of candidate slabs, 3 runs (at most 96 atoms): from 51 s (1 face) to 5.0 min (12 faces) on 16 vCPUs, summing to 6.9 min.", "r²SCAN relaxation in a fixed cell, 5 runs (32 atoms, spin-polarised, cell with vacuum): from 86 s (16 k-points, 5 steps) to 4.5 min (16 k-points, 8 steps) on 16 vCPUs (AMD EPYC), summing to 16 min.", "r²SCAN single point, 8 runs (spin-polarised): from 57 s (16 atoms, 360 k-points) to 5.9 min (16 atoms, 384 k-points) on 16 vCPUs, summing to 25 min.", "Together these used 13 vCPU-hours.", "These runs were for 5 cuts of its faces together."]}}